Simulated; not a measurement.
{"formula": "RuAl6", "space_group": "Cmcm", "property": "vacancy", "of": {"defect": "Ru vacancy", "charge": 0}, "method": {"name": "r²SCAN supercell, relaxed in a fixed cell", "program": "dft", "known_error": "In 25 pure metals the vacancy's energy was 0.3 eV from the measured one on average and up to 1.1 eV off; no alloy or metallic compound was checked, and of magnetic compounds only two oxides, whose O vacancies were 0.3 and 0.9 eV too high."}, "notes": ["It is in a supercell of 56 atoms that repeats every 9.9 Å.", "In the compound the chemical potential of Ru is at most its element's, and wherever it is lower, the vacancy costs less by as much."], "structure": {"cell": {"a": 7.465, "b": 6.505, "c": 8.945}, "sites": [["Ru", "4c", 0, 0.0349, 0.25], ["Al", "8e", 0.1806, 0, 0], ["Al", "8f", 0, 0.3577, 0.0988], ["Al", "8g", 0.1805, 0.7007, 0.25]], "relaxed_in": "r²SCAN", "starting_structure": "a calculated one from the Materials Project"}, "values": {"formation_energy_with_its_atom_put_in_its_element_eV": 3.94, "the_same_with_no_atom_moved_eV": 4.22, "element_as": "hcp Ru (space group P6_3/mmc)", "change_of_net_moment_muB": 0.0}, "ground_state": {"method": "r²SCAN", "program": "dft", "energy_above_hull_meV_per_atom": 0, "magnetic_order": "none"}, "notes_on_the_results": {"notes": ["Relaxing moves the nearest atoms: 10 Al by 0.02 to 0.12 Å inwards.", "A learned potential (PET-OMat) gave DFT its first guess, and found no other low minimum by pushing the atoms around this vacancy."]}, "run_times": {"this_property": ["The learned potential PET-OMat, relaxations of a supercell with a vacancy (55 atoms, 1 defect position): 39 s on 16 vCPUs (AMD EPYC).", "r²SCAN relaxation in a fixed cell, 2 runs (16 k-points): 67 s (56 atoms, 4 steps) and 73 s (55 atoms, 6 steps) on 16 vCPUs.", "r²SCAN single point, 5 runs: from 7 s (14 atoms, 768 k-points) to 1.7 min (55 atoms, 192 k-points) on 16 vCPUs, summing to 3.4 min.", "r²SCAN single point (14 atoms, 64 k-points): 5 s on 4 vCPUs (AMD EPYC).", "Together these used 1.7 vCPU-hours.", "Its runs, timed or not, include those on the perfect crystal, but not any shared ones behind its element's energy."]}}